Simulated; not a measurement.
{"formula": "Sr2Rh3CuSb4", "space_group": "P-4m2", "property": "plasma frequency and Fermi velocity", "method": {"name": "r²SCAN", "program": "The DFT code and BoltzTraP2 26.3.1", "known_error": "In our tests on 28 metals, its plasma frequencies missed the measured ones by 13% in the median and were mostly too high, most of all in the magnets Fe and FeSn, at 1.7 and 2.6 times the measured."}, "notes": ["BoltzTraP2 interpolated the bands from 234 irreducible k-points. The sums over the Fermi surface are at 300 K, without spin–orbit coupling. The plasma frequency is Drude's, unscreened. All electrons are taken to have one mean free path λ, which isn't calculated. Correlations that make electrons heavier are left out."], "structure": {"cell": {"a": 4.619, "c": 10.424}, "sites": [["Sr", "2g", 0, 0.5, 0.2453], ["Rh", "1a", 0, 0, 0], ["Rh", "2g", 0, 0.5, 0.6199], ["Cu", "1b", 0.5, 0.5, 0], ["Sb", "1c", 0.5, 0.5, 0.5], ["Sb", "1d", 0, 0, 0.5], ["Sb", "2g", 0, 0.5, 0.8732]], "relaxed_in": "r²SCAN", "starting_structure": "a calculated one from the Alexandria database"}, "values": {"plasma_frequency_eV": 4.36, "rms_fermi_velocity_1e5_m_per_s": 5.82, "resistivity_times_mean_free_path_1e-16_ohm_m2": 15.6, "lowest_plasma_frequency_eV": 3.11, "highest_plasma_frequency_eV": 4.87, "resistivity_times_mean_free_path_along_best_axis_1e-16_ohm_m2": 12.5, "resistivity_times_mean_free_path_along_worst_axis_1e-16_ohm_m2": 30.4}, "ground_state": {"method": "r²SCAN", "program": "dft", "energy_above_hull_meV_per_atom": 47, "magnetic_order": "none"}, "notes_on_the_results": {"notes": ["The plasma frequency is 4.87 eV in the ab plane and 3.11 along c, with a root mean square of 4.36. On their own k-mesh, these sums have 0.48 states per eV and atom at the Fermi level.", "The resistivity times λ is 12.5 × 10⁻¹⁶ Ω m² in the ab plane and 30.4 along c, with a harmonic mean of 15.6."]}, "run_times": {"this_property": ["r²SCAN single point with band energies (10 atoms, 196 k-points, bands at 42 k-points): 25 s on 4 vCPUs (AMD EPYC).", "r²SCAN single point with band energies, 4 runs (10 atoms, 196 k-points): from 18 s (bands at 105 k-points) to 43 s (bands at 320 k-points) on 16 vCPUs (AMD EPYC), summing to 1.9 min.", "BoltzTraP2, band interpolation and Boltzmann transport, 3 runs (10 atoms): from 4 s (6 bands, 42 irreducible k-points) to 6 s (6 bands, 234 irreducible k-points) on 4 vCPUs (AMD EPYC), summing to 14 s.", "Together these used 33 vCPU-minutes."]}}